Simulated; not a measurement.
{"material": "amorphous Sr₀.₈Al₀.₂O₀.₈N₀.₂ on 4H-SiC", "family": "amorphous insulators on GaN and silicon carbide", "design": {"channel": "4H-SiC", "host": "Sr", "guest": "Al", "share": 0.2, "nitrogen": 0.2}, "what": "one cell of amorphous Sr₀.₈Al₀.₂O₀.₈N₀.₂", "formula": "Al11Sr44N11O44", "method": "Quenched from the melt with the learned potential PET-MAD, which also gave the vibrations, and relaxed with its cell in r²SCAN (our DFT code). The gap with vibrations is from one snapshot, so its difference from the gap at rest is noisy. A gap is at Γ. It passes over one filled level for every 20 anions, and up to as many empty ones that are spread over fewer than ten atoms. The optical permittivity is from r²SCAN in VASP.", "check_against_measurements": {"summary": "Barriers for holes were compared with 18 photoemission values from three groups, mostly of simple oxides on GaN. A change of insulator within one group's values was 0.63 eV off, against 1.03 eV for predicting no change, but among the metal oxides alone it was hardly better than predicting no change. Barriers for electrons failed the same check (1.6 eV off, no better than no change), and oxynitrides, the interface's own dipole and the other properties are unchecked.", "properties": {"barrier for holes": {"bar": "missed, with an error in a change of 0.63 eV, where 0.5 was allowed and predicting no change gives 1.03", "least_change_taken_as_resolved": "0.65 eV"}}, "failed": {"barrier for electrons": "an error in a change of 1.63 eV, against a bar of 0.50 and 1.60 for predicting no change"}}, "known_limit": "Against 12 measured cases on GaN and SiC, ten of this method's conduction edges were within about 0.8 eV, as often high as low. MgO's was about 3 eV too low, and that of an oxide of Al and Ti 1.5 eV too high. So a change in the barrier for electrons between insulators was no better than predicting none.", "caveats": ["By our own rule, a cell is partly crystallised if its cations' strongest Bragg peak is over half a perfect crystal's. Glassy ones have 0.15 to 0.4 of it, and some lie between.", "The hybrid's gaps of these glasses can miss those of real films by about 2 eV either way. Silica's is 9.9 eV against a measured 8.9 (Afanas'ev and Stesmans, 2000), and MgO's barriers on GaN are 2.3 eV for holes and 0.1 for electrons, against a measured 1.2 and 2.8 (Supardan and colleagues, 2019)."], "quench_ps": 13.8, "partly_crystallised": false, "gap_ev": {"r2scan": 1.067, "hse06": 1.717, "dielectric_dependent_pbe0": 2.557, "dielectric_dependent_pbe0_with_vibrations": 2.495}, "cations": {"Al": {"anions_around": 4.0, "median_bond_angstrom": 1.809}, "Sr": {"anions_around": 4.932, "median_bond_angstrom": 2.522}}, "largest_force_left_ev_angstrom": 0.037, "structure_from_learned_potential": {"lattice_angstrom": [[12.861, 0.0, 0.0], [0.0, 12.861, 0.0], [0.0, 0.0, 12.861]], "sites_fractional": [["Al", 0.4346, 0.0469, 0.482], ["O", 0.3016, 0.5907, 0.4802], ["Sr", 0.8598, 0.0007, 0.7842], ["Al", 0.1773, 0.3161, 0.6424], ["O", 0.8352, 0.4802, 0.1004], ["N", 0.2772, 0.3076, 0.5342], ["O", 0.0953, 0.228, 0.0195], ["Sr", 0.0336, 0.8644, 0.5577], ["Sr", 0.0446, 0.8338, 0.8294], ["O", 0.886, 0.8388, 0.1464], ["Sr", 0.6283, 0.8494, 0.3963], ["O", 0.4906, 0.9243, 0.4961], ["O", 0.1605, 0.8923, 0.2471], ["N", 0.9974, 0.7245, 0.9749], ["Sr", 0.8053, 0.656, 0.1704], ["Al", 0.0913, 0.0031, 0.2909], ["Sr", 0.3425, 0.9444, 0.2573], ["O", 0.591, 0.5426, 0.8849], ["Al", 0.9759, 0.6547, 0.4342], ["Sr", 0.6051, 0.8363, 0.1046], ["O", 0.566, 0.2276, 0.9435], ["Al", 0.0795, 0.1341, 0.7742], ["Sr", 0.8824, 0.8524, 0.3288], ["O", 0.7285, 0.6667, 0.6712], ["Sr", 0.64, 0.7216, 0.8587], ["O", 0.0215, 0.4625, 0.9051], ["O", 0.7203, 0.4256, 0.5505], ["O", 0.501, 0.3856, 0.3586], ["O", 0.5174, 0.7672, 0.6985], ["Sr", 0.8157, 0.0233, 0.1113], ["Sr", 0.0647, 0.0476, 0.0196], ["O", 0.5977, 0.281, 0.1579], ["O", 0.3872, 0.3074, 0.187], ["O", 0.9676, 0.6758, 0.2959], ["Sr", 0.3959, 0.2878, 0.0088], ["Sr", 0.1417, 0.5844, 0.9758], ["N", 0.7759, 0.215, 0.0343], ["Sr", 0.9647, 0.4114, 0.73], ["O", 0.9537, 0.5179, 0.4395], ["N", 0.3047, 0.4561, 0.9841], ["O", 0.3123, 0.0503, 0.5465], ["Sr", 0.151, 0.1282, 0.4981], ["Al", 0.6378, 0.1837, 0.0581], ["O", 0.9071, 0.9392, 0.9544], ["O", 0.9448, 0.3132, 0.2923], ["Al", 0.956, 0.182, 0.6352], ["Sr", 0.7853, 0.3215, 0.2035], ["Sr", 0.7474, 0.5898, 0.4588], ["Sr", 0.7387, 0.2214, 0.8342], ["O", 0.6843, 0.0464, 0.7941], ["Sr", 0.3789, 0.1942, 0.6625], ["N", 0.7552, 0.742, 0.001], ["O", 0.1053, 0.0173, 0.8432], ["Sr", 0.624, 0.2787, 0.4847], ["Sr", 0.4518, 0.5831, 0.9966], ["Sr", 0.4058, 0.4517, 0.5141], ["O", 0.6947, 0.8408, 0.5843], ["Sr", 0.0097, 0.4912, 0.2403], ["O", 0.7426, 0.9776, 0.3152], ["N", 0.1984, 0.2063, 0.7388], ["Sr", 0.245, 0.9908, 0.7133], ["Sr", 0.8724, 0.5758, 0.9343], ["O", 0.431, 0.0825, 0.3504], ["N", 0.4062, 0.7701, 0.3102], ["O", 0.184, 0.1048, 0.3111], ["O", 0.7911, 0.4127, 0.838], ["N", 0.1481, 0.4489, 0.6844], ["O", 0.1739, 0.3876, 0.2918], ["O", 0.7305, 0.2295, 0.355], ["O", 0.6813, 0.697, 0.2942], ["O", 0.1577, 0.6048, 0.1665], ["Sr", 0.6032, 0.1074, 0.2787], ["Sr", 0.9335, 0.3077, 0.9705], ["O", 0.5134, 0.4888, 0.1552], ["Sr", 0.6695, 0.4206, 0.0024], ["Sr", 0.5775, 0.9788, 0.6565], ["Sr", 0.0896, 0.2375, 0.2098], ["O", 0.0387, 0.0657, 0.6449], ["O", 0.5177, 0.1345, 0.5521], ["Sr", 0.3864, 0.8135, 0.8166], ["Sr", 0.3231, 0.242, 0.3467], ["O", 0.5689, 0.6646, 0.5053], ["O", 0.0984, 0.6947, 0.4837], ["O", 0.4939, 0.7819, 0.9633], ["Sr", 0.6728, 0.4883, 0.7225], ["O", 0.2067, 0.8012, 0.7219], ["Sr", 0.2911, 0.4734, 0.1781], ["Sr", 0.5192, 0.6141, 0.3095], ["Al", 0.5069, 0.366, 0.2204], ["Sr", 0.1906, 0.628, 0.6358], ["O", 0.4168, 0.9922, 0.7786], ["N", 0.6109, 0.0442, 0.0945], ["Sr", 0.0607, 0.7654, 0.1524], ["N", 0.9497, 0.2037, 0.7801], ["Sr", 0.8657, 0.1056, 0.3806], ["O", 0.8482, 0.1751, 0.5566], ["Sr", 0.1764, 0.3533, 0.8788], ["Al", 0.8805, 0.8114, 0.0084], ["Sr", 0.1404, 0.4449, 0.464], ["Al", 0.6154, 0.7302, 0.615], ["N", 0.8771, 0.7374, 0.4953], ["O", 0.0408, 0.2806, 0.5749], ["O", 0.0226, 0.9777, 0.4088], ["O", 0.9019, 0.836, 0.6991], ["Al", 0.8145, 0.7725, 0.6156], ["Sr", 0.3998, 0.7641, 0.5071], ["O", 0.9953, 0.0556, 0.2052], ["Sr", 0.8776, 0.3438, 0.4637], ["Sr", 0.5435, 0.0327, 0.9116], ["Sr", 0.2209, 0.6975, 0.3305]]}, "structure_after_r2scan": {"lattice_angstrom": [[13.054, -0.458, 0.365], [-0.458, 12.334, 0.112], [0.365, 0.112, 13.118]], "sites_fractional": [["Al", 0.4425, 0.0556, 0.4896], ["O", 0.2952, 0.6253, 0.4834], ["Sr", 0.8483, 0.9897, 0.7686], ["Al", 0.1954, 0.3126, 0.6382], ["O", 0.8491, 0.47, 0.1042], ["N", 0.3105, 0.3051, 0.5475], ["O", 0.0839, 0.2367, 0.0277], ["Sr", 0.0209, 0.8684, 0.5461], ["Sr", 0.0388, 0.837, 0.8176], ["O", 0.8922, 0.8393, 0.1319], ["Sr", 0.6678, 0.8406, 0.4075], ["O", 0.5314, 0.9548, 0.4658], ["O", 0.1746, 0.8899, 0.2589], ["N", 0.006, 0.7299, 0.9694], ["Sr", 0.7981, 0.6518, 0.1724], ["Al", 0.1125, 0.0067, 0.2929], ["Sr", 0.3516, 0.9841, 0.2649], ["O", 0.5973, 0.5385, 0.8753], ["Al", 0.9587, 0.6548, 0.4251], ["Sr", 0.5396, 0.8249, 0.136], ["O", 0.5676, 0.2196, 0.9532], ["Al", 0.0848, 0.124, 0.7716], ["Sr", 0.9084, 0.8666, 0.3059], ["O", 0.7133, 0.6561, 0.6597], ["Sr", 0.6535, 0.7362, 0.8618], ["O", 0.0337, 0.4597, 0.8982], ["O", 0.6881, 0.4101, 0.5542], ["O", 0.4974, 0.4055, 0.3354], ["O", 0.5148, 0.7711, 0.7068], ["Sr", 0.7753, 0.995, 0.1017], ["Sr", 0.0283, 0.0476, 0.0157], ["O", 0.5971, 0.2915, 0.1549], ["O", 0.3818, 0.3177, 0.1765], ["O", 0.9663, 0.6769, 0.2884], ["Sr", 0.3972, 0.284, 0.0066], ["Sr", 0.1499, 0.597, 0.9597], ["N", 0.7673, 0.1953, 0.048], ["Sr", 0.9804, 0.3955, 0.7386], ["O", 0.9332, 0.5108, 0.4383], ["N", 0.3087, 0.4547, 0.9744], ["O", 0.3212, 0.9892, 0.5318], ["Sr", 0.1829, 0.114, 0.4983], ["Al", 0.6234, 0.1769, 0.0717], ["O", 0.8876, 0.9327, 0.9367], ["O", 0.9419, 0.2964, 0.2898], ["Al", 0.9791, 0.1674, 0.6263], ["Sr", 0.7798, 0.3105, 0.2105], ["Sr", 0.7247, 0.5804, 0.4606], ["Sr", 0.7436, 0.2072, 0.8574], ["O", 0.6766, 0.0275, 0.8056], ["Sr", 0.3934, 0.2109, 0.6984], ["N", 0.766, 0.71, 0.9957], ["O", 0.1101, 0.0155, 0.8521], ["Sr", 0.5693, 0.292, 0.4659], ["Sr", 0.4599, 0.5847, 0.98], ["Sr", 0.3635, 0.494, 0.5827], ["O", 0.6968, 0.8471, 0.5953], ["Sr", 0.0072, 0.4914, 0.2376], ["O", 0.7628, 0.977, 0.2971], ["N", 0.2067, 0.2054, 0.7402], ["Sr", 0.251, 0.9844, 0.7149], ["Sr", 0.8852, 0.5711, 0.9334], ["O", 0.4381, 0.1273, 0.3736], ["N", 0.4116, 0.7867, 0.2887], ["O", 0.2065, 0.1151, 0.3102], ["O", 0.804, 0.4043, 0.8419], ["N", 0.1715, 0.4568, 0.6643], ["O", 0.1753, 0.4052, 0.2975], ["O", 0.718, 0.23, 0.3728], ["O", 0.6743, 0.678, 0.3038], ["O", 0.1558, 0.6101, 0.1475], ["Sr", 0.6094, 0.0839, 0.3049], ["Sr", 0.9284, 0.3171, 0.9947], ["O", 0.5203, 0.5028, 0.1336], ["Sr", 0.6702, 0.4348, 0.0074], ["Sr", 0.5772, 0.9834, 0.6604], ["Sr", 0.1018, 0.2401, 0.2101], ["O", 0.0568, 0.0483, 0.6459], ["O", 0.5042, 0.1388, 0.5794], ["Sr", 0.3808, 0.8039, 0.8201], ["Sr", 0.3293, 0.2819, 0.3532], ["O", 0.5578, 0.6753, 0.509], ["O", 0.0795, 0.694, 0.4747], ["O", 0.4925, 0.7917, 0.9601], ["Sr", 0.6834, 0.4728, 0.7288], ["O", 0.2082, 0.7913, 0.7442], ["Sr", 0.2893, 0.487, 0.1621], ["Sr", 0.5037, 0.6084, 0.3218], ["Al", 0.5042, 0.3776, 0.2039], ["Sr", 0.1702, 0.6503, 0.6245], ["O", 0.4143, 0.9981, 0.7847], ["N", 0.5762, 0.0339, 0.1156], ["Sr", 0.0692, 0.7736, 0.1409], ["N", 0.9584, 0.1889, 0.7692], ["Sr", 0.8855, 0.1146, 0.367], ["O", 0.8771, 0.1546, 0.5499], ["Sr", 0.1773, 0.3445, 0.8844], ["Al", 0.8833, 0.8023, 0.0007], ["Sr", 0.1167, 0.4462, 0.4664], ["Al", 0.6062, 0.7297, 0.6204], ["N", 0.8612, 0.7442, 0.4799], ["O", 0.0732, 0.2692, 0.5698], ["O", 0.0356, 0.9914, 0.4085], ["O", 0.896, 0.8188, 0.6921], ["Al", 0.8061, 0.7665, 0.608], ["Sr", 0.4056, 0.7975, 0.4844], ["O", 0.0226, 0.0438, 0.2064], ["Sr", 0.8388, 0.3295, 0.476], ["Sr", 0.531, 0.0113, 0.9242], ["Sr", 0.2206, 0.709, 0.3248]]}, "run_times": ["r²SCAN and HSE06 on the channel's crystal in our DFT code (8 atoms): 8 s on 16 vCPUs (Intel Xeon).", "melt, quench and vibrations of the glass with PET-MAD, 6 runs (110 atoms): 1,805 to 2,743 s each on 4 vCPUs (AMD EPYC).", "r²SCAN relaxation of the glass in our DFT code, 5 runs (110 atoms): 132 to 558 s each on 16 vCPUs (AMD EPYC, Intel Xeon).", "levels of the glass in our DFT code, once with HSE06 and twice with dielectric-dependent PBE0, 5 runs (110 atoms): 309 to 393 s each on 16 vCPUs (AMD EPYC).", "r²SCAN relaxation of the glass in our DFT code, with no result: 374 s on 16 vCPUs (Intel Xeon).", "melt and quench of the insulator on the channel with PET-MAD, 10 runs (279 atoms): 952 to 2,575 s each on 16 vCPUs (AMD EPYC).", "r²SCAN relaxation of the stack in our DFT code, 10 runs (375 atoms): 271 to 1,254 s each on 16 vCPUs (AMD EPYC, Intel Xeon)."]}